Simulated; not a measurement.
{"formula": "Tl2Np2TiS6", "space_group": "C2/m", "property": "band gap", "method": {"name": "HSE06, without phonons or spin–orbit coupling", "program": "dft", "known_error": "We have no test on such magnets, and in our tests on four magnetic dioxides of actinides HSE06 missed the measured gap by 0.3 eV on average."}, "notes": ["The least direct gap is taken within one spin.", "Spin–orbit coupling, which is left out, may narrow or close this gap.", "In our tests on 202 insulators with thallium, it took 0.15 eV off the gap in the median, and up to 1.0.", "HSE06 can hold up moments and open a false gap in a compound that is really a metal, as many with one d electron or a mixed valence are.", "HSE06 with spin–orbit coupling isn't set up here for magnets.", "Coordinates of k are in the reciprocal axes of the conventional cell.", "The remaining notes are on the crystal's structure and ground state.", "A partly filled 5f shell has several states in r²SCAN, and a calculation can end in one that is up to 0.1 eV per atom above the lowest, with another gap and another ranking of the magnetic orders.", "The ground state's moments on neptunium are the spins alone, without the orbital moments that spin–orbit coupling brings. The real moments on neptunium, and their order, may be quite different, or they may vanish.", "r²SCAN puts the filled 5f levels of neptunium too high and the empty ones too low, which can close a gap, and then makes its magnetic order unreliable.", "r²SCAN+rVV10 can give a metal moments that are too large, or that the real one lacks, and can choose the wrong order."], "caution": "The crystal's structure or ground state is in some doubt; see the notes after the results.", "values": {"band_gap_eV": 0.66, "gap_type": "indirect", "valence_top_at": "Γ", "conduction_bottom_at": "zone-boundary point k = (0, 1, 0)", "least_direct_gap_eV": 0.81, "least_direct_gap_at": "Γ", "band_gap_with_spin_orbit_eV": null}, "structure": {"cell": {"a": 6.779, "b": 11.617, "c": 7.734, "beta": 107.51}, "sites": [["Tl", "4g", 0, 0.1726, 0], ["Np", "4h", 0, 0.3337, 0.5], ["Ti", "2c", 0, 0, 0.5], ["S", "4i", 0.2326, 0, 0.3033], ["S", "8j", 0.2197, 0.1514, 0.6937]], "relaxed_in": "r²SCAN+rVV10", "starting_structure": "a calculated one from the Alexandria database"}, "ground_state": {"method": "r²SCAN+rVV10", "program": "dft", "energy_above_hull_meV_per_atom": 68, "band_gap_eV": 0.0, "band_gap_with_spin_orbit_eV": 0.0, "magnetic_order": "ferromagnetic"}, "notes_on_the_results": {"notes": ["Both edges belong to the majority spin.", "The structure was relaxed as a metal's, since r²SCAN+rVV10 leaves it no gap.", "The remaining notes are on the crystal's structure and ground state.", "The gap depends on the magnetic order: on the k-points of the final runs in r²SCAN+rVV10, an order with opposed spins at +8.2 meV per Np or Ti atom has a gap of about 0.6 eV, where the given order has none.", "The ground state's bands, in r²SCAN+rVV10, touch or overlap only slightly, and that functional can close a real gap.", "Spin–orbit coupling takes the ground state's density of states at the Fermi level from 0.06 to 0.16 per eV per atom."]}, "run_times": {"this_property": ["HSE06 single point with band energies, 2 runs (11 atoms, 63 k-points, spin-polarised): 47 min (bands at 5 k-points) and 50 min (bands at 10 k-points) on 16 vCPUs (Intel Xeon).", "HSE06 single point with band energies (11 atoms, 63 k-points, bands at 10 k-points, spin-polarised): 7.5 min on 32 vCPUs (Intel Xeon).", "PBEsol+U single point, 2 runs (11 atoms, 12 k-points, spin-polarised): 13 s to 2.4 min each on 4 vCPUs (Intel Xeon).", "PBEsol+U search for the lowest filling of the orbitals (11 atoms, 12 k-points, spin-polarised, light settings): 2.2 min on 4 vCPUs (Intel Xeon).", "Together these used 30 vCPU-hours."]}}